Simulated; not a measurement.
{"title": "Co-reactant's ligand exchange, on α-cristobalite SiO₂(101) with 4.9 single silanols per nm²: first Nb(NtBu)(NEt₂)₃ binds at O–H and loses NEt₂ as HNEt₂; and in this step H₂O replaces the grafted group's NEt₂ with OH, releasing HNEt₂", "sort": "co-reactant's ligand exchange", "process": "Steps of this sort occur in a co-reactant's half-cycle of atomic layer deposition. These molecules and this surface are one of many combinations that were calculated for comparison, and need not be a working process.", "equation": "O–Nb(NtBu)(NEt₂)₂* + H₂O → O–Nb(NtBu)(NEt₂)(OH)* + HNEt₂", "notation": "A star marks what is bound to the surface. The atoms before a grafted atom count the surface's hydrogens that its ligands have taken, and it may be bonded to more. NtBu is tert-butylimido and NEt₂ is diethylamido.", "surface": "α-cristobalite SiO₂(101) with 4.9 single silanols per nm², carrying the product of O–H* + Nb(NtBu)(NEt₂)₃ → O–Nb(NtBu)(NEt₂)₂* + HNEt₂. Its Nb atom is bonded to one O of the face's own", "molecules": ["Nb(NtBu)(NEt₂)₃, (tert-butylimido)tris(diethylamido)niobium (TBTDEN)", "H₂O, water", "HNEt₂, diethylamine"], "series": [{"series": "on α-cristobalite SiO₂(101) with 4.9 single silanols per nm²: first M(NtBu)(NEt₂)₃ binds at O–H and loses NEt₂ as HNEt₂; and in this step H₂O replaces the grafted group's NEt₂ with OH, releasing HNEt₂", "what_changes": "the central atom M", "here": "Nb"}, {"series": "on α-cristobalite SiO₂(101) with 4.9 single silanols per nm²: first Nb(NtBu)(NEt₂)₃ binds at O–H and loses NEt₂ as HNEt₂; and in this step HY replaces the grafted group's NEt₂ with Y, releasing HNEt₂", "what_changes": "the molecule HY", "here": "H₂O"}, {"series": "on α-cristobalite SiO₂(101) with 4.9 single silanols per nm²: first Nb(NtBu)(NEt₂)₃ binds at O–H and loses NEt₂ as HNEt₂; and in this step H₂O replaces the grafted group's NEt₂ with OH, releasing HNEt₂, with or without a helper, whose own adsorption counts in energies from the gas", "what_changes": "the helping molecule", "here": "none"}], "method": {"slab": "The slab was cut from the bulk crystal, with two sheets of tetrahedra. Its lowest layers are held at the bulk's places, and their cut bonds are capped with H. Its top was annealed with the learned potential PET-MAD-S 1.6, and r²SCAN+rVV10 then chose among several forms. The cell has r²SCAN+rVV10's own lattice constants. For this record DFT relaxed all but the 40 held atoms of the slab's 156 (NbSi₃₂C₁₂H₄₄N₃O₆₄), in a periodic cell of 12.86 by 12.86 Å at 99° (1.63 nm²) that is 27.5 Å high. Any DFT that went into making the slab beforehand, as for its lattice constants, was done in our DFT code, another plane-wave PAW code.", "dft": "Plane-wave PAW DFT in VASP 6.6.1, with a cutoff of 500 eV, the Γ point alone, Gaussian smearing of 0.01 eV and a dipole correction. Each gas is one molecule in a box, at the same cutoff. The PAW datasets are VASP's C_GW_new, H_GW, N_GW_new, Nb_sv_GW, O_GW_new and Si, whose projectors are applied in real space on slabs. Structures were converged on r²SCAN+rVV10's own forces, to 0.03 eV/Å unless a doubt says otherwise, by our optimiser, in which a learned potential only chooses the next point, or for some of this step's minima by a preconditioned L-BFGS on DFT's forces alone. Each energy is then a single point from a fresh start, with its total moment held at a whole number. Where a closed shell on a slab had orbitals that polarise easily, or a narrow gap, a start with opposed moments was tried too, and a triplet if that won, if the gap was narrow or, in r²SCAN+rVV10, if one atom had filled and empty levels close together. A molecule with a small gap was tried at other total moments. Other methods began from r²SCAN+rVV10's moments, and on a slab kept an open shell's total. The lowest state is given, and that search can miss a lower one. The values in HSE06-D3(BJ), rev-vdW-DF2 and RPBE are such single points on r²SCAN+rVV10's structures, and not those methods' own minima or saddles. RPBE has no dispersion term, so can put a state that dispersion binds, as it does a large adsorbed molecule, far too high. Short launches in RPBE start each run, seed its spins, and print the charges of r²SCAN+rVV10's orbitals, which they then hold still. Their energies and forces, of which VASP can warn, aren't used.", "search": "Paths were searched with the potential PET-MAD (PET-MAD-S 1.6, learned from r²SCAN without spin), with D3(BJ) added. From 5 choices of reacting atoms it relaxed 217 poses with the bonds half made, tried to climb from 32 of them to saddles, and drove the bonds from 20 other starts, and found 45 paths, repeats included. The choices were of these sorts: at the grafted Nb, with the molecule's hydrogen going straight to the NEt₂; at the grafted Nb, with the molecule's proton passed on by an OH bonded to one Si. A second learned potential made 169 further searches for saddles and relaxed 200 poses of the adsorbed gas. 4 of the lowest paths were then tried in DFT. A path, or another reaction altogether, may exist.", "zero_point_terms": "They are harmonic, from the vibrations of 17 atoms at and around the reacting bonds, with all the others held. Each is for r²SCAN+rVV10's own states, and needn't suit a method whose value is between others. None is given for a value whose free molecule isn't wholly among those atoms. DFT's are from central differences of 0.03 Å, which soften the turning of an X–H, so that a free H₂'s or HF's reads up to about 200i cm⁻¹. "}, "known_errors": ["This sort of step missed our check against measurements. Against 4 measured apparent activation energies, of silanes with silica's OH and of water with Al–CH₃, with zero-point terms added, r²SCAN+rVV10 was off by 0.27 eV on average (31% of their mean size), and too low in 2. On the same structures the error was 0.26 eV (30%) in HSE06-D3(BJ), 0.28 eV (33%) in rev-vdW-DF2, 0.48 eV (56%) in RPBE. Of 5 differences over 0.3 eV between those cases, r²SCAN+rVV10 had the right sign in 3, and was off by 0.45 eV (55%) on average. One reference was measured in supercritical CO₂, and one is our slope through two measured rates. No barrier of a metal precursor, or on a nitride, was checked. As a rough test of energies, one molecule's ligand exchanges in r²SCAN+rVV10 released this share of a whole cycle's measured heat, which includes the film's condensation: 72% for Al₂O₃. These checks, and any counts of repeated searches, are from calculations in our DFT code, another code. On our DFT code's structures for 81 cases, VASP's barriers and energies differed from that code's by a mean 0.016 eV in r²SCAN+rVV10 (1.4% of their mean size), by 0.009 eV or less in HSE06-D3(BJ) and RPBE (under 1%), and by 0.031 eV in rev-vdW-DF2 (3%). In the 38 quickest of 64 cases that were repeated whole, r²SCAN+rVV10's values differed by a median 0.013 eV (1%). But three of those searches ended with another path or site, and had values up to fourfold, or 1.5 eV, apart.", "In 97 random steps of this kind, searched with one potential, a second search with twice the tries found a path more than 0.1 eV lower, or one with no barrier, in 16, where barriers averaged 0.9 eV. Three slower ones hadn't ended, and neither search can find a mechanism that wasn't among its routes.", "In our DFT code, a finer k-mesh moved barriers and reaction energies by under 0.01 eV on average (under 1%), and by 0.17 eV at most.", "Energies are electronic ones, extrapolated to no smearing, with no zero-point, thermal or entropy terms and no spin–orbit coupling. They hold for this slab and coverage, and the slab's size wasn't varied for this case."], "doubts": ["Some of these results are doubtful; see the notes after them."], "reacting_bonds": {"where_the_product's_search_began": "at the grafted Nb, with the molecule's proton passed on by an OH bonded to one Si", "bonds_to_form": ["Nb112–O157", "H158–O106", "H109–N129"], "bonds_to_break": ["O157–H158", "O106–H109"], "bonds_free_to_break_or_stay": ["Nb112–N129"]}, "outcome": "No path for this step was found, so the barrier is unknown. One search ended thus: “The search hadn't ended after 540 DFT calculations.” The surface after the step is the product that the potential put first, relaxed by DFT. The lowest product found is another.", "values": [{"quantity": "barrier", "definition": "No path was found.", "eV": null}, {"quantity": "adsorption energy", "definition": "The energy of the adsorbed complex less that of the reactants apart. It's negative where the gas binds, before it reacts. Only places near the reacting sites were searched.", "eV": {"r²SCAN+rVV10": -0.71, "HSE06-D3(BJ)": -0.68, "rev-vdW-DF2": -0.65, "RPBE": -0.36}, "agreement": "The slab's 3 methods with dispersion agree on the sign, and span 0.06 eV, or 8% of r²SCAN+rVV10's value. RPBE, without dispersion, has the same sign as r²SCAN+rVV10.", "zero_point_term_to_add_eV": {"r²SCAN+rVV10": 0.11}}, {"quantity": "reaction energy", "definition": "The energy of the products apart less that of the reactants apart. It's negative where the step releases energy.", "eV": {"r²SCAN+rVV10": -0.3, "HSE06-D3(BJ)": -0.22, "rev-vdW-DF2": -0.23, "RPBE": -0.8}, "agreement": "The slab's 3 methods with dispersion agree on the sign, and span 0.08 eV, or 27% of r²SCAN+rVV10's value. RPBE, without dispersion, has the same sign as r²SCAN+rVV10."}, {"quantity": "reaction energy to the lowest product found", "definition": "The same equation's energy, to the lowest product of a separate search over sites and conformers, which a learned potential proposed and DFT relaxed. No path to that product was calculated. This case's series take this value. Its route or site, before it relaxed: at the grafted Nb, with the molecule's proton passed on by an OH bonded to one Si. In it O97 is bonded to H158 and Si73; Nb112 is bonded to N117, O157, N129, O105 and C130; O157 is bonded to H159 and Nb112; H158 is bonded to O97.", "eV": {"r²SCAN+rVV10": -0.39, "HSE06-D3(BJ)": -0.34, "rev-vdW-DF2": -0.33, "RPBE": -0.93}, "agreement": "The slab's 3 methods with dispersion agree on the sign, and span 0.06 eV, or 15% of r²SCAN+rVV10's value. RPBE, without dispersion, has the same sign as r²SCAN+rVV10."}], "notes": ["HSE06-D3(BJ)'s exact exchange is on VASP's coarser grid (PRECFOCK = Fast). "], "states": {"about": "All of these are r²SCAN+rVV10's, unless a key names another method. An atom's number is its place in the cell, and a bonded neighbour is any atom within about 1.3 times the sum of the covalent radii, which at a saddle can be a mere contact. Energies count from the surface before the step, with any arriving gas far away. Stiff vibrations are the harmonic ones above 1300 cm⁻¹, of the atoms around the reacting bonds alone. A slab's gap and edges are those of the whole thin slab at its k-points, surface states and underside included, so they aren't the material's own. Where a molecule has no bound empty level, its LUMO is a state of its box. The dipole is the whole cell's, and is positive where its positive end is on top. Bader's charges are from VASP's smooth valence density, in basins that critic2 found, and in tests lay up to 0.23 e from those of our DFT code (about 6% of Si's, and 10% of H's). ", "in_order": [{"state": "the surface before the step", "is": "a minimum", "lengths_Å": {"H109–N129": 3.69, "O106–H109": 0.97, "Nb112–N129": 2.06}, "bonded_neighbours_Å": {"O106": "H109 0.97, Si82 1.63", "H109": "O106 0.97", "Nb112": "N117 1.76, N144 1.97, N129 2.06, O105 1.95", "N129": "C128 1.47, C130 1.48, Nb112 2.06"}, "bader_charges_e": {"O106": -1.5, "H109": 0.7, "Nb112": 2.38, "N129": -1.25}, "gap_eV": {"r²SCAN+rVV10": 4.32, "HSE06-D3(BJ)": 5.19}, "band_edges_from_the_vacuum_eV": {"r²SCAN+rVV10": {"highest_filled": -5.48, "lowest_empty": -1.16}, "HSE06-D3(BJ)": {"highest_filled": -6.1, "lowest_empty": -0.91}}, "dipole_e_Å": 0.52}, {"state": "the arriving gas", "is": "a molecule of H₂O", "lengths_Å": {"O157–H158": 0.96}, "stiff_vibrations_per_cm": [1629, 3778, 3882], "bonded_neighbours_Å": {"O157": "H158 0.96, H159 0.96", "H158": "O157 0.96"}, "bader_charges_e": {"O157": -1.25, "H158": 0.62}, "homo_lumo_gap_eV": {"r²SCAN+rVV10": 7.19, "HSE06-D3(BJ)": 7.95}}, {"state": "the adsorbed complex", "is": "a minimum off the path, the lowest that was found with the gas whole, which may lie at another site", "energy_eV": -0.71, "lengths_Å": {"O157–H158": 0.98, "H158–O106": 1.77, "O157–H104": 1.78}, "bonded_neighbours_Å": {"H104": "O100 0.97", "O106": "H109 0.97, Si82 1.64", "O157": "H159 0.96, H158 0.98", "H158": "O157 0.98"}, "bader_charges_e": {"H104": 0.71, "O106": -1.51, "O157": -1.31, "H158": 0.67, "sum over the atoms from the gas": 0.02}, "gap_eV": {"r²SCAN+rVV10": 4.32, "HSE06-D3(BJ)": 5.06}, "dipole_e_Å": 0.77}, {"state": "the surface after the step", "is": "a minimum", "lengths_Å": {"Nb112–O157": 2.04, "H158–O106": 0.99, "O157–H158": 1.69}, "stiff_vibrations_per_cm": [3228, 3809], "bonded_neighbours_Å": {"O106": "H158 0.99, Si82 1.62", "Nb112": "N117 1.75, N144 1.97, O105 1.96, O157 2.04", "O157": "H159 0.96, Nb112 2.04", "H158": "O106 0.99"}, "bader_charges_e": {"O106": -1.51, "Nb112": 2.45, "O157": -1.3, "H158": 0.69}, "gap_eV": {"r²SCAN+rVV10": 3.96, "HSE06-D3(BJ)": 4.93}, "band_edges_from_the_vacuum_eV": {"r²SCAN+rVV10": {"highest_filled": -5.42, "lowest_empty": -1.45}, "HSE06-D3(BJ)": {"highest_filled": -6.04, "lowest_empty": -1.11}}, "dipole_e_Å": 0.36}, {"state": "the leaving gas", "is": "a molecule of C₄H₁₁N", "lengths_Å": {"H109–N129": 1.02}, "bonded_neighbours_Å": {"H109": "N129 1.02", "N129": "H109 1.02, C128 1.46, C130 1.46"}, "bader_charges_e": {"H109": 0.39, "N129": -1.15}, "homo_lumo_gap_eV": {"r²SCAN+rVV10": 5.12, "HSE06-D3(BJ)": 5.56}}]}, "structures": {"about": "Positions in Å of the reacting groups and the atoms that hold them, with the vacuum along +z. The slab is periodic in its plane, so two bonded atoms may be printed a cell apart. The minima and saddles are r²SCAN+rVV10's.", "the surface before the step": "Si82 3.33 2.69 12.72; O105 6.91 -1.16 14.17; O106 3.01 1.89 14.11; H109 3.22 0.94 14.10; Nb112 6.24 -1.13 16.00; N117 6.09 0.52 16.58; C127 3.46 -1.66 18.46; C128 3.30 -1.35 16.98; N129 4.35 -1.94 16.13; C130 4.35 -3.42 16.09; C131 3.00 -4.05 15.77; H132 3.40 -2.74 18.66; H133 4.43 -1.30 18.82; H134 2.67 -1.17 19.04; H135 2.31 -1.69 16.63; H136 3.33 -0.27 16.83; H137 5.07 -3.72 15.32; H138 4.71 -3.83 17.04; H139 2.56 -3.63 14.86; H140 2.29 -3.92 16.58; H141 3.13 -5.12 15.61; N144 7.49 -1.97 17.27", "the surface after the step": "Si82 3.32 2.82 12.77; O105 6.75 -1.13 14.11; O106 2.90 2.15 14.18; Nb112 5.56 -1.02 15.65; N117 6.60 -0.24 16.83; N144 5.27 -2.76 16.51; O157 3.96 0.25 15.71; H158 3.43 1.47 14.66; H159 3.93 0.78 16.51"}, "notes_on_the_results": {"doubts": ["One of the potential's lowest adsorbed complexes reacted as DFT relaxed it, by this step or another, so there may be a way with no barrier, or a deeper well before the saddle."]}, "run_times": ["search for the lowest product with the learned potential PET-MAD and D3(BJ), 2 runs (159 to 172 atoms): 640 to 1,099 s each on 16 vCPUs (AMD EPYC).", "first guesses at the step's saddles with the learned potential PET-MAD and D3(BJ), 2 runs (159 to 172 atoms): 758 to 1,577 s each on 16 vCPUs (AMD EPYC, Intel Xeon).", "relaxations with a learned potential, and not DFT, 3 runs (143 to 159 atoms): 38 to 69 s each on one shared H100.", "checks of the proposed structures with the learned potential PET-MAD and D3(BJ), 3 runs (159 to 172 atoms): 190 to 605 s each on 8 vCPUs (AMD EPYC, Intel Xeon).", "r²SCAN+rVV10 relaxation in VASP, with the learned potential PET-MAD choosing the steps (112 atoms): 765 s on 16 vCPUs (AMD EPYC).", "r²SCAN+rVV10 single point in VASP, after a rough start in RPBE, 17 runs (112 to 159 atoms): 283 to 1,255 s each on 32 vCPUs (AMD EPYC, Intel Xeon).", "r²SCAN+rVV10 relaxation of a molecule in VASP, with the learned potential PET-MAD choosing the steps, 5 runs (3 to 60 atoms): 92 to 8,663 s each on 8 vCPUs (AMD EPYC, Intel Xeon).", "r²SCAN+rVV10 single point of a molecule in VASP, after a rough start in RPBE, 4 runs (3 to 60 atoms): 86 to 3,980 s each on 8 vCPUs (AMD EPYC, Intel Xeon).", "r²SCAN+rVV10 relaxation in VASP, with the learned potential PET-MAD choosing the steps, 14 runs (143 to 159 atoms): 528 to 2,166 s each on 32 vCPUs (AMD EPYC, Intel Xeon).", "search for the step's paths with the learned potential PET-MAD and D3(BJ) (159 atoms): 11,649 s on 16 vCPUs (AMD EPYC).", "searches for saddles and their ends with a learned potential, and not DFT, 3 runs (159 atoms): 27 to 525 s each on one shared H100.", "turning groups about their bonds, with no energies: 6 s on 4 vCPUs (AMD EPYC).", "r²SCAN+rVV10 search for saddles and their ends in VASP, with the learned potential PET-MAD choosing the steps (159 atoms): 74,155 s on 32 vCPUs (Intel Xeon).", "r²SCAN+rVV10 relaxation in VASP, by a preconditioned L-BFGS, 2 runs (159 atoms): 2,624 to 2,831 s each on 32 vCPUs (AMD EPYC, Intel Xeon).", "rev-vdW-DF2 single point in VASP, after a rough start in RPBE, 4 runs (143 to 159 atoms): 729 to 882 s each on 16 vCPUs (AMD EPYC, Intel Xeon).", "RPBE single point in VASP, after a rough start in RPBE, 4 runs (143 to 159 atoms): 468 to 836 s each on 16 vCPUs (AMD EPYC, Intel Xeon).", "HSE06-D3(BJ) single point in VASP, after a rough start in RPBE, 4 runs (143 to 159 atoms): 2,123 to 4,498 s each on 32 vCPUs (AMD EPYC, Intel Xeon).", "rev-vdW-DF2 single point of a molecule in VASP, after a rough start in RPBE, 2 runs (3 to 16 atoms): 31 to 68 s each on 8 vCPUs (AMD EPYC).", "RPBE single point of a molecule in VASP, after a rough start in RPBE, 2 runs (3 to 16 atoms): 17 to 41 s each on 8 vCPUs (AMD EPYC).", "HSE06-D3(BJ) single point of a molecule in VASP, after a rough start in RPBE, 2 runs (3 to 16 atoms): 25 to 58 s each on 8 vCPUs (AMD EPYC).", "r²SCAN+rVV10 force constants by finite differences in VASP, 3 runs (143 to 159 atoms): 9,121 to 19,378 s each on 32 vCPUs (AMD EPYC).", "r²SCAN+rVV10 force constants by finite differences in VASP, 2 runs (3 to 16 atoms): 363 to 2,728 s each on 8 vCPUs (AMD EPYC)."]}